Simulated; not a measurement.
{"formula": "Cs2LiNpCl6", "space_group": "Fm-3m", "property": "Bader charges", "method": {"name": "r²SCAN+U (U = 1 eV on Np), with Bader's analysis of the density", "program": "our DFT code", "known_error": "In our tests on over 100 crystals, our DFT code's and VASP's mean charges of an element differed by 0.01 e in the median, and by about 0.3 e at most, in perchlorates, where our DFT code's match a calculation with all the electrons."}, "notes": ["A Bader charge is not an oxidation state: in a salt it's usually smaller, and in an alloy it also counts how the atoms share the space.", "Our own script averages the atoms' charges, and gives any maximum of the density on a bond between two like atoms of a non-metal or metalloid to those atoms.", "The values leave out spin–orbit coupling.", "The remaining notes are on the crystal's structure and ground state.", "The ground state's moments on neptunium are the spins alone, without the orbital moments that spin–orbit coupling brings. The real moments on neptunium, and their order, may be quite different, or they may vanish.", "With spin–orbit coupling a gap in r²SCAN+U is usually too narrow, so it needn't be nearer the real one than the gap without.", "r²SCAN+U can choose the wrong magnetic order, or give one to a crystal that really has none."], "caution": "The crystal's structure or ground state is in some doubt; see the notes after the results.", "values": {"mean_charges_e": {"Cs": 0.88, "Li": 0.92, "Np": 2.08, "Cl": -0.8}, "mean_basin_volumes_Å3": {"Cs": 38.6, "Li": 3.8, "Np": 20.6, "Cl": 33.6}}, "structure": {"cell": {"a": 10.668}, "sites": [["Cs", "8c", 0.25, 0.25, 0.25], ["Li", "4a", 0, 0, 0], ["Np", "4b", 0.5, 0.5, 0.5], ["Cl", "24e", 0.2434, 0, 0]], "relaxed_in": "r²SCAN+U (U = 1 eV on Np)", "starting_structure": "a calculated one from the Alexandria database"}, "ground_state": {"method": "r²SCAN+U", "program": "our DFT code", "energy_above_hull_meV_per_atom": 3, "magnetic_order": "ferromagnetic", "kind_of_order_is_decided_in_this_method": false}, "notes_on_the_results": {"notes": ["The remaining notes are on the crystal's structure and ground state.", "The magnetic order is undecided, since the lowest states are too close to rank with confidence. The spins lie 7.5 Å or more apart and hardly couple, so they would be paramagnetic at all but the lowest temperatures.", "An order of the f orbitals strains the crystal by up to 0.6% and shifts atoms by up to 0.02 Å, which is averaged out in the structure that is given."]}, "run_times": {"this_property": ["Our DFT code, r²SCAN+U single point with Bader charges (10 atoms, 128 k-points, spin-polarised): 65 s on 4 vCPUs (Intel Xeon)."]}}